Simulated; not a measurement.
{"formula": "Y8C3O", "space_group": "R-3m", "property": "electric field gradients and quadrupole couplings", "method": {"name": "r²SCAN+rVV10", "program": "dft", "known_error": "In our tests on 74 crystals, 83 quadrupole couplings of various elements lay typically 10% from the measured ones, and within 25% four times in five, though small ones can be far off."}, "notes": ["The gradients are for atoms at rest. Vzz is the tensor's principal value of largest size. A coupling is the size of eQVzz/h, for the isotope's tabulated quadrupole moment Q (Stone, IAEA, INDC(NDS)-0833, 2021). A site's number counts its element's sites in the structure's order."], "caution": "Some of these results are doubtful; see the notes after them.", "structure": {"cell": {"a": 7.144, "c": 17.939}, "sites": [["Y", "6c", 0, 0, 0.2438], ["Y", "18h", 0.1653, 0.8347, 0.0913], ["C", "9d", 0.5, 0, 0.5], ["O", "3b", 0, 0, 0.5]], "relaxed_in": "r²SCAN+rVV10", "starting_structure": "a calculated one from the Alexandria database"}, "values": {"sites": {"Y1": {"Vzz_1e21_V_per_m2": -0.99, "asymmetry": 0.0}, "Y2": {"Vzz_1e21_V_per_m2": 8.22, "asymmetry": 0.1}, "C": {"Vzz_1e21_V_per_m2": 0.65, "asymmetry": 0.84}, "O": {"Vzz_1e21_V_per_m2": 0.51, "asymmetry": 0.0, "Vzz_axis": "along c", "isotope": "17O", "quadrupole_coupling_size_MHz": 0.316, "highest_NQR_line_MHz": 0.095}}}, "ground_state": {"method": "r²SCAN+rVV10", "program": "dft", "energy_above_hull_meV_per_atom": 29, "magnetic_order": "none"}, "notes_on_the_results": {"notes": ["By Löwdin's projections, O's p orbital along the axis of Vzz holds 1.66 electrons, and the two across it 1.67 each on average. These counts move charge from anions to cations, so they compare only between sites with like neighbours, and to about 0.03 electron. In our tests an imbalance of under 0.2 electron followed the gradient poorly.", "At Y1, Y2 and C, a coarser mesh of k-points may change the gradient by up to a quarter, or by 0.04 × 10²¹ V/m² where it is small.", "Where the asymmetry is near 1, Vzz's sign and axis say little."]}, "run_times": {"this_property": ["r²SCAN+rVV10 single point with electric field gradients, 2 runs (12 atoms): 9 s (7×7×7 k-mesh) and 13 s (9×9×9 k-mesh) on 16 vCPUs (AMD EPYC).", "r²SCAN+rVV10 single point (12 atoms, 7×7×7 k-mesh): 13 s on 16 vCPUs (AMD EPYC).", "Together these used 9.3 vCPU-minutes."]}}